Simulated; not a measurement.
{"formula": "Zn3Te2Se", "space_group": "Cc", "property": "lattice thermal conductivity", "of": {"temperature_K": 600}, "method": {"name": "the phonons' Boltzmann equation with three-phonon, four-phonon and isotope scattering, and wave-like tunnelling between branches, on forces from r²SCAN+rVV10", "program": "The DFT code, phono3py 4.13 and FourPhonon 1.3, with our own scripts for the force constants", "known_error": "In our tests near 300 K, some in PBEsol, crystals that were too anharmonic for this method or had imaginary modes came out at 0.3 to 4 times the measured value."}, "notes": ["Te and Se are ordered here on sites with like surroundings, over which a real sample may mix them at random. The conductivity is the ordered model's. Scattering by disorder is left out, so the disordered alloy's may be several times lower, above all where it mixes unlike masses.", "An element's sites are numbered in the order in which the structure lists them.", "Wavevectors q are in the reciprocal axes of the conventional cell.", "The values leave out spin–orbit coupling.", "The remaining notes are on the crystal's structure and ground state.", "The gap in r²SCAN+rVV10 is typically 20 to 30% too narrow, by our tests.", "With spin–orbit coupling a gap in r²SCAN+rVV10 is usually too narrow, so it needn't be nearer the real one than the gap without."], "caution": "Some of these results are doubtful; see the notes after them.", "structure": {"cell": {"a": 7.269, "b": 12.589, "c": 7.265, "beta": 109.43}, "sites": [["Zn", "4a", 0, 0.0751, 0], ["Zn", "4a", 0.0044, 0.2396, 0.5187], ["Zn", "4a", 0.0268, 0.4165, 0.0199], ["Te", "4a", 0.3847, 0.0846, 0.1374], ["Te", "4a", 0.3854, 0.253, 0.6371], ["Se", "4a", 0.3853, 0.42, 0.1382]], "relaxed_in": "r²SCAN+rVV10", "starting_structure": "a calculated one from the Alexandria database"}, "values": {"conductivity_W_per_m_K": null}, "ground_state": {"method": "r²SCAN+rVV10", "program": "dft", "energy_above_hull_meV_per_atom": 13, "magnetic_order": "none"}, "notes_on_the_results": {"notes": ["The conductivity isn't settled, since in displacements as large as thermal motion's at 600 K the cubic forces are 30.7% of the harmonic ones, and we trust force constants of the lattice at rest only up to 30%. Its phonons' widths are on average 2.7% of their frequencies. The fitted force constants give no imaginary phonon.", "The solution itself came to 4.78 W/(m K), as a mean over directions. That and the figures below may be far off, and count as no values. In our tests, crystals that were too anharmonic mostly came out at 0.4 to 0.9 times their measured conductivities, but CuI at 4 times. The force constants were fitted to the forces in 142 randomly displaced supercells, with Born charges found by perturbation theory with r²SCAN.", "By direction, the solution came to 4.91 W/(m K) along a, 4.50 along b and 5.00 along c, and its principal values are 4.50, 4.77 and 5.05. The lowest lies along b.", "The heat capacity is 1.57 MJ/(m³ K). In displacements as large as classical thermal motion's, the cubic forces are 31% of the harmonic ones. The strongest bonds set that figure, which says little of a loosely held atom. Over all the modes, most of which carry little heat, the phonons' widths are on average 2.7% of their frequencies, and would be 1.2% without four-phonon scattering. Four-phonon collisions make 24% of the scattering of those that carry the heat.", "Half of the heat is carried by phonons below 34 cm⁻¹, and nine tenths below 85, in a spectrum that reaches 228. Half is carried by free paths of over 68 nm, in modes that hold 0.82% of the heat capacity. Half is carried by phonons that are faster than 2.1 km/s, and half by those that live longer than 30 ps. These medians follow whichever modes still carry the heat, so more scattering can raise them.", "By frequency, 20% of the heat is carried below 20 cm⁻¹, and from there, in steps of 10 cm⁻¹, the shares are 21, 18, 14, 7, 5, 3, 4 and 3%, with 5% above 100. By branch, counted from the lowest at each wavevector, the first 6 carry 30, 23, 20, 3, 2 and 1%, and the other 30 together 19%.", "These are the 8 modes with the largest shares of the heat on this mesh of 810 wavevectors, each with its number of equivalent wavevectors, its frequency, speed and lifetime, and their joint share: branch 3 at q = (0, 1/5, 0), ×2, 22 cm⁻¹, 4.1 km/s, 120 ps, 2.6%; branch 3 at q = (0, 1/5, 1/9), ×4, 30 cm⁻¹, 3.9 km/s, 61 ps, 2.1%; branch 1 at q = (0, 1/5, 1/9), ×4, 15 cm⁻¹, 2.4 km/s, 160 ps, 2.0%; branch 3 at q = (1/9, 1/5, 0), ×4, 30 cm⁻¹, 3.9 km/s, 55 ps, 1.9%; branch 3 at q = (0, 0, 1/9), ×2, 24 cm⁻¹, 4.3 km/s, 78 ps, 1.9%; branch 1 at q = (1/9, 1/5, 0), ×4, 15 cm⁻¹, 2.4 km/s, 140 ps, 1.8%; branch 3 at q = (1/9, 0, −1/9), ×2, 23 cm⁻¹, 3.7 km/s, 88 ps, 1.6%; branch 2 at q = (1/9, 0, 0), ×2, 11 cm⁻¹, 2.0 km/s, 260 ps, 1.4%. The modes nearest Γ also stand for the longer waves that the mesh misses, so their shares, and those of the lowest frequencies, depend on the mesh. The four-phonon rates are sampled at random, so the lifetime and share of a mode that is scattered mostly that way can be far off.", "It would be 37% higher without four-phonon scattering, 1% higher with one isotope of each element, and the same by relaxation times, which treat every collision as resisting the flow. Tunnelling between modes gives 5% of it, or 0.22 W/(m K), which is left out of the shares of the heat above. Our own correction for the longest sound waves, which phono3py's mesh samples poorly, gives 12% of the conductivity. In grains of 100 nm, whose walls scatter every phonon, it is 2.75 W/(m K), or 58% as much. Of the heat in those grains, tunnelling aside, half is carried below 47 cm⁻¹ and nine tenths below 97, and the lowest three branches carry 57%. With the bulk crystal's tunnelling, the conductivity within such a grain is 2.82 W/(m K) along a, 2.60 along b and 2.83 along c. Tunnelling isn't calculated again for the mean values without four-phonon scattering, with one isotope of each element and in grains, but is held at 0.22 W/(m K).", "By the fitted force constants, the lowest optical mode at Γ is 46 cm⁻¹, moving the atoms mostly along b, with 47% of its kinetic energy on Te (24% on Te2 and 23% on Te1), 42% on Zn (15% on Zn3 and 14% on Zn2) and 12% on Se; and the lowest mode of the waves that double the cell, at q = (0, 0, 1/2), is 38 cm⁻¹, moving the atoms mostly along a, with 47% of its kinetic energy on Te (24% on Te1 and 23% on Te2), 40% on Zn (13% on Zn2 and 13% on Zn3) and 13% on Se. Under 40 cm⁻¹ the fit can be off by tens of cm⁻¹, and can hide a weak instability.", "A separate calculation of its harmonic spectrum, by frozen waves, found no imaginary mode at its own wavevectors."]}, "run_times": {"this_property": ["Drawing of randomly displaced supercells: 2 s on 4 vCPUs (AMD EPYC).", "r²SCAN+rVV10 single point, 135 runs: from 16 s (36 atoms, 2×2×2 k-mesh) to 3.3 min (60 atoms, 6 k-points) on 4 vCPUs, summing to 1.9 h.", "r²SCAN+rVV10 single point, 6 runs: from 11 s (48 atoms, 2×2×2 k-mesh) to 32 s (60 atoms, 6 k-points) on 16 vCPUs, summing to 2.2 min.", "r²SCAN+rVV10 single point, 5 runs (60 atoms): from 3 s to 4 s (both of those: 2×2×2 k-mesh) on one H100 GPU, summing to 17 s.", "r²SCAN DFPT permittivity and Born charges with their ground state (12 atoms, 60 k-points, 5×5×5 k-mesh for the density and further k-points of its own for the field's response): 9.6 min on 4 vCPUs (Intel Xeon).", "phono3py and FourPhonon, phonon Boltzmann transport with three-phonon scattering and randomly sampled four-phonon processes, after a fit of force constants to given forces (12 atoms, 810 three-phonon q-points): 8.3 min on 16 vCPUs (AMD EPYC).", "Together these used 11 vCPU-hours and 17 s of an H100."]}}